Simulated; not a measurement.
{"formula": "Hf4C2SbS", "space_group": "P-6m2", "property": "plasma frequency and Fermi velocity", "method": {"name": "r²SCAN", "program": "The DFT code and BoltzTraP2 26.3.1", "known_error": "In our tests on 28 metals, its plasma frequencies missed the measured ones by 13% in the median and were mostly too high, most of all in the magnets Fe and FeSn, at 1.7 and 2.6 times the measured."}, "notes": ["BoltzTraP2 interpolated the bands from 120 irreducible k-points. The sums over the Fermi surface are at 300 K, without spin–orbit coupling. The plasma frequency is Drude's, unscreened. All electrons are taken to have one mean free path λ, which isn't calculated. Correlations that make electrons heavier are left out."], "structure": {"cell": {"a": 3.398, "c": 12.864}, "sites": [["Hf", "2g", 0, 0, 0.3598], ["Hf", "2h", "1/3", "2/3", 0.1735], ["C", "2i", "2/3", "1/3", 0.2676], ["Sb", "1a", 0, 0, 0], ["S", "1d", "1/3", "2/3", 0.5]], "relaxed_in": "r²SCAN", "starting_structure": "a calculated one from the Open Quantum Materials Database"}, "values": {"plasma_frequency_eV": 3.91, "rms_fermi_velocity_1e5_m_per_s": 5.28, "resistivity_times_mean_free_path_1e-16_ohm_m2": 18.3, "lowest_plasma_frequency_eV": 2.18, "highest_plasma_frequency_eV": 4.54, "resistivity_times_mean_free_path_along_best_axis_1e-16_ohm_m2": 13.6, "resistivity_times_mean_free_path_along_worst_axis_1e-16_ohm_m2": 60.4}, "ground_state": {"method": "r²SCAN", "program": "dft", "energy_above_hull_meV_per_atom": 20, "magnetic_order": "none"}, "notes_on_the_results": {"notes": ["The plasma frequency is 4.54 eV in the ab plane and 2.18 along c, with a root mean square of 3.91. On their own k-mesh, these sums have 0.34 states per eV and atom at the Fermi level.", "The resistivity times λ is 13.6 × 10⁻¹⁶ Ω m² in the ab plane and 60.4 along c, with a harmonic mean of 18.3."]}, "run_times": {"this_property": ["r²SCAN single point with band energies, 2 runs (8 atoms, 432 k-points): 18 s (bands at 72 k-points) and 20 s (bands at 120 k-points) on 4 vCPUs (AMD EPYC).", "r²SCAN single point with band energies (8 atoms, 432 k-points, bands at 320 k-points): 19 s on 16 vCPUs (AMD EPYC).", "BoltzTraP2, band interpolation and Boltzmann transport, 2 runs (8 atoms, 5 bands): 6 s (72 irreducible k-points) and 6 s (120 irreducible k-points) on 4 vCPUs (AMD EPYC).", "Together these used 8.4 vCPU-minutes."]}}